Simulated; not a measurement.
{"formula": "Sc4Ni3Pd", "space_group": "R-3m", "property": "relaxed structure and formation energy", "method": {"name": "r²SCAN", "program": "dft", "known_error": "On alloys and other crystals with few anions or none in our tests, it missed measured formation enthalpies by 0.05 eV per atom and volumes by 1.5% on average. Its competing phases and elements may have used any of our builds. Put on one zero, their energies agreed within 0.13 meV per atom in nine of ten, but about one magnetic run in fifty ended in another state."}, "notes": ["A learned potential took the relaxation's first steps, and DFT finished it. No distortion of lower symmetry was looked for, except any that an order of spins or orbitals brings, so the crystal may be unstable against one.", "The hull is built from a list of measured and predicted phases of these elements, in the same method. Most of those were relaxed by a learned potential and then loosely by DFT, which in a few left the potential's cell as it was.", "In our tests the cohesive energies of 22 transition metals missed by 0.4 eV per atom on average, and a compound carries its elements' errors in proportion.", "The states at the Fermi level are averaged over about 0.1 eV.", "A label such as Sc1 counts that element's sites, in the structure's order.", "The formation energy is relative to hcp Sc (ferromagnetic in r²SCAN, unlike the real metal; the moments lower that metal by about 40 meV per Sc atom), ferromagnetic fcc Ni and fcc Pd (ferromagnetic in r²SCAN, unlike the real metal; the moments lower that metal by about 10 meV per Pd atom).", "Our list of phases has no other structure of this formula, so none was compared."], "values": {"formation_energy_eV_per_atom": -0.567, "energy_above_hull_meV_per_atom": 10, "cohesive_energy_eV_per_atom": 4.84, "band_gap_eV": 0.0, "states_at_fermi_level_per_eV_per_atom": 0.66, "unenhanced_sommerfeld_coefficient_mJ_per_K2_per_mol_of_atoms": 1.57, "density_g_per_cm3": 5.93, "volume_Å3_per_atom": 16.19, "magnetic_order": "none", "dimensions_of_bonding": 3, "is_polar": false, "nearest_neighbours_Å": {"Sc–Ni": 2.69, "Sc–Pd": 2.78}, "neighbours": {"Sc1": "5 Ni (1 at 2.69, 3 at 2.74 and 1 at 2.83 Å), 3 Pd at 2.78 Å and 6 Sc (3 at 3.18 and 3 at 3.27 Å)", "Sc2": "7 Ni (1 at 2.69, 3 at 2.74 and 3 at 2.78 Å), 1 Pd at 2.82 Å and 6 Sc (3 at 3.12 and 3 at 3.18 Å)", "Ni1": "8 Sc (2 at 2.69 and 6 at 2.74 Å) and 6 Ni at 3.18 Å", "Ni2": "8 Sc at 2.69 to 2.83 Å, 3 Ni at 3.18 Å and 3 Pd at 3.19 Å", "Pd": "8 Sc (6 at 2.78 and 2 at 2.82 Å) and 6 Ni at 3.19 Å"}, "lowest_mixture_of_other_formulas": [{"formula": "ScNi", "space_group": "Pm-3m", "share_of_atoms": 0.75, "formation_energy_eV_per_atom": -0.466, "structure_is_from": "the Materials Project"}, {"formula": "ScPd", "space_group": "Pm-3m", "share_of_atoms": 0.25, "formation_energy_eV_per_atom": -0.908, "structure_is_from": "the Materials Project"}], "energy_above_that_mixture_meV_per_atom": 10}, "structure": {"cell": {"a": 4.507, "c": 22.084}, "sites": [["Sc", "6c", 0, 0, 0.122], ["Sc", "6c", 0, 0, 0.3723], ["Ni", "3a", 0, 0, 0], ["Ni", "6c", 0, 0, 0.2503], ["Pd", "3b", 0, 0, 0.5]], "relaxed_in": "r²SCAN", "before_relaxation": {"source": "a calculated one from the Alexandria database", "space_group": "R-3m", "cell": {"a": 4.542, "c": 22.233}, "sites": [["Sc", "6c", 0, 0, 0.1221], ["Sc", "6c", 0, 0, 0.3723], ["Ni", "3a", 0, 0, 0], ["Ni", "6c", 0, 0, 0.25], ["Pd", "3b", 0, 0, 0.5]]}}, "notes_on_the_results": {"notes": ["The relaxed crystal is itself among the listed phases, one from Alexandria.", "No lower state came from starting with parallel or opposed spins. The first, coarse run had moments, which died in the relaxation."]}, "run_times": {"relaxation_and_ground_state": ["The learned potential PET-OMat, first guess at the structure, which DFT may not use (8 atoms): 7 s on 4 vCPUs (Intel Xeon).", "r²SCAN single point, 10 runs: from 9 s (8 atoms, 256 k-points, light settings) to 24 s (8 atoms, 864 k-points) on 4 vCPUs (Intel Xeon), summing to 2.6 min.", "r²SCAN single point (16 atoms, 128 k-points, spin-polarised, light settings): 10 s on 16 vCPUs (AMD EPYC).", "r²SCAN relaxation, 2 runs (8 atoms, 256 k-points, spin-polarised, 4 steps): 6 to 7 s each on 16 vCPUs.", "r²SCAN single point with band energies (8 atoms, 392 k-points, bands at 180 k-points): 5 s on 16 vCPUs (AMD EPYC).", "Together these used 18 vCPU-minutes."]}}